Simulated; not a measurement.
{"formula": "YTiNbO6", "space_group": "P-31c", "property": "band gap", "method": {"name": "HSE06, without phonons or spin–orbit coupling, but for the values that name the coupling", "program": "dft"}, "notes": ["HSE06's band edges were sought on its k-mesh, at points where the ground state's bands lie at or near their edges, and where its own levels pointed to a narrower gap. So a place that symmetry doesn't fix is usually taken from those bands, and is only rough.", "Coordinates of k are in the reciprocal axes of the conventional cell."], "caution": "The crystal's structure or ground state is in some doubt; see the notes after the results.", "structure": {"cell": {"a": 5.166, "c": 9.671}, "sites": [["Y", "2b", 0, 0, 0], ["Ti", "2c", "1/3", "2/3", 0.25], ["Nb", "2d", "2/3", "1/3", 0.25], ["O", "12i", 0.0036, 0.3622, 0.1395]], "relaxed_in": "r²SCAN", "starting_structure": "a calculated one from the Alexandria database"}, "values": {"band_gap_eV": 4.93, "gap_type": "indirect, but nearly direct", "valence_top_at": "near k = (0.38, 0, 0)", "conduction_bottom_at": "M", "least_direct_gap_eV": 4.95, "least_direct_gap_at": "M", "band_gap_with_spin_orbit_eV": 4.93}, "ground_state": {"method": "r²SCAN", "program": "dft", "energy_above_hull_meV_per_atom": 48, "band_gap_eV": 3.77, "magnetic_order": "none"}, "notes_on_the_results": {"notes": ["At their nearest, the two edges' k-points lie 0.18 Å⁻¹ apart.", "Spin–orbit coupling doesn't change the gap in r²SCAN on this structure, and so is taken not to change HSE06's.", "The remaining notes are on the crystal's structure and ground state.", "Another structure of this formula, one from the Materials Project in space group P2_1/c, lies 41 meV per atom below the crystal."], "on_the_method": {"known_error": "In our tests on 35 oxides of early transition metals to which it gave over 4 eV, HSE06's gap was always wider than the measured one, mostly an edge of absorption, by 1.0 eV on average."}}, "run_times": {"this_property": ["HSE06 single point with band energies (18 atoms, 32 k-points, bands at 3 k-points): 23 s on 16 vCPUs (AMD EPYC).", "r²SCAN+SOC single point with band energies (18 atoms, 48 k-points, with a search for the band edges over many further k-points): 15 s on 16 vCPUs (AMD EPYC).", "Together these used 10 vCPU-minutes.", "Of these, the runs added for a study of the band edges with spin–orbit coupling (methods run: r²SCAN+SOC) used 4.0 vCPU-minutes.", "A calculation may also rest on runs that weren't added for it."]}}